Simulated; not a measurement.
{"material": "amorphous Sn₀.₆Si₀.₄O₂ on GaN", "family": "amorphous insulators on GaN and silicon carbide", "design": {"channel": "GaN", "host": "Sn", "guest": "Si", "share": 0.4, "nitrogen": 0}, "what": "one cell of amorphous Sn₀.₆Si₀.₄O₂", "formula": "Sn22O74Si15", "method": "Quenched from the melt with the learned potential PET-MAD, which also gave the vibrations, and relaxed with its cell in r²SCAN (our DFT code). The gap with vibrations is from one snapshot, so its difference from the gap at rest is noisy. A gap is at Γ. It passes over one filled level for every 20 anions, and up to as many empty ones that are spread over fewer than ten atoms. The optical permittivity is from r²SCAN in VASP.", "check_against_measurements": {"summary": "Barriers for holes were compared with 18 photoemission values from three groups, mostly of simple oxides on GaN. A change of insulator within one group's values was 0.63 eV off, against 1.03 eV for predicting no change, but among the metal oxides alone it was hardly better than predicting no change. Barriers for electrons failed the same check (1.6 eV off, no better than no change), and oxynitrides, the interface's own dipole and the other properties are unchecked.", "properties": {"barrier for holes": {"bar": "missed, with an error in a change of 0.63 eV, where 0.5 was allowed and predicting no change gives 1.03", "least_change_taken_as_resolved": "0.65 eV"}}, "failed": {"barrier for electrons": "an error in a change of 1.63 eV, against a bar of 0.50 and 1.60 for predicting no change"}}, "known_limit": "Against 12 measured cases on GaN and SiC, ten of this method's conduction edges were within about 0.8 eV, as often high as low. MgO's was about 3 eV too low, and that of an oxide of Al and Ti 1.5 eV too high. So a change in the barrier for electrons between insulators was no better than predicting none.", "caveats": ["By our own rule, a cell is partly crystallised if its cations' strongest Bragg peak is over half a perfect crystal's. Glassy ones have 0.15 to 0.4 of it, and some lie between.", "The hybrid's gaps of these glasses can miss those of real films by about 2 eV either way. Silica's is 9.9 eV against a measured 8.9 (Afanas'ev and Stesmans, 2000), and MgO's barriers on GaN are 2.3 eV for holes and 0.1 for electrons, against a measured 1.2 and 2.8 (Supardan and colleagues, 2019)."], "quench_ps": 13.8, "partly_crystallised": false, "density_g_cm3": 4.226, "optical_permittivity_zz": 2.975, "gap_ev": {"r2scan": 2.373, "hse06": 3.494, "dielectric_dependent_pbe0": 5.097, "dielectric_dependent_pbe0_with_vibrations": 4.898}, "cations": {"Si": {"anions_around": 4.067, "median_bond_angstrom": 1.624}, "Sn": {"anions_around": 5.136, "median_bond_angstrom": 2.006}}, "largest_force_left_ev_angstrom": 0.057, "structure_from_learned_potential": {"lattice_angstrom": [[11.856, 0.0, 0.0], [0.0, 11.856, 0.0], [0.0, 0.0, 11.856]], "sites_fractional": [["Si", 0.4722, 0.8768, 0.8377], ["O", 0.5449, 0.0492, 0.1434], ["O", 0.8265, 0.4498, 0.875], ["Sn", 0.2981, 0.2118, 0.9123], ["Sn", 0.3853, 0.1165, 0.4818], ["Sn", 0.7539, 0.3425, 0.0003], ["Sn", 0.2792, 0.8563, 0.2182], ["O", 0.3623, 0.9463, 0.8035], ["O", 0.7902, 0.7288, 0.2297], ["O", 0.9156, 0.3598, 0.3135], ["O", 0.248, 0.6493, 0.9506], ["O", 0.1977, 0.6982, 0.201], ["Sn", 0.509, 0.4106, 0.8495], ["O", 0.7686, 0.9999, 0.7657], ["Sn", 0.8622, 0.5918, 0.5802], ["O", 0.378, 0.5051, 0.8133], ["O", 0.5737, 0.1147, 0.7359], ["O", 0.9701, 0.7167, 0.5798], ["O", 0.7512, 0.2452, 0.5073], ["O", 0.612, 0.7385, 0.1102], ["Sn", 0.483, 0.5835, 0.4534], ["O", 0.3632, 0.1328, 0.6516], ["O", 0.1356, 0.4019, 0.3813], ["O", 0.9881, 0.6756, 0.0397], ["O", 0.759, 0.6744, 0.4791], ["O", 0.4159, 0.1232, 0.9807], ["Sn", 0.6449, 0.5933, 0.0163], ["O", 0.5761, 0.8965, 0.7511], ["Si", 0.6476, 0.0032, 0.7049], ["O", 0.5052, 0.225, 0.5466], ["Sn", 0.4039, 0.6431, 0.709], ["O", 0.823, 0.2659, 0.1296], ["O", 0.6602, 0.0831, 0.3323], ["O", 0.9134, 0.8424, 0.8444], ["Sn", 0.0325, 0.7516, 0.1746], ["Sn", 0.7728, 0.8229, 0.0919], ["O", 0.9475, 0.1397, 0.2582], ["Si", 0.9982, 0.4497, 0.3701], ["Si", 0.3151, 0.8214, 0.4964], ["O", 0.3394, 0.9673, 0.1161], ["O", 0.1963, 0.1254, 0.8117], ["O", 0.8348, 0.9462, 0.3718], ["O", 0.3062, 0.492, 0.1813], ["Si", 0.1713, 0.2923, 0.4619], ["O", 0.9219, 0.8917, 0.1422], ["O", 0.1928, 0.7704, 0.5181], ["Sn", 0.6362, 0.353, 0.5464], ["Si", 0.5347, 0.7561, 0.2256], ["O", 0.5447, 0.6616, 0.3202], ["O", 0.998, 0.793, 0.3347], ["O", 0.8222, 0.6278, 0.7494], ["Si", 0.9275, 0.1907, 0.8692], ["Si", 0.4499, 0.0136, 0.0501], ["O", 0.952, 0.4827, 0.4927], ["Si", 0.0982, 0.332, 0.0285], ["O", 0.9108, 0.0732, 0.5412], ["O", 0.7686, 0.7001, 0.9681], ["Si", 0.4852, 0.2086, 0.6914], ["O", 0.6637, 0.9959, 0.5694], ["O", 0.4147, 0.2683, 0.8033], ["O", 0.2002, 0.3536, 0.8187], ["O", 0.5087, 0.554, 0.6163], ["Sn", 0.837, 0.7788, 0.3803], ["Sn", 0.1133, 0.7321, 0.6618], ["O", 0.9398, 0.0552, 0.8877], ["O", 0.3456, 0.8267, 0.3643], ["O", 0.3199, 0.5608, 0.4261], ["O", 0.4123, 0.7425, 0.5574], ["O", 0.0855, 0.0077, 0.4109], ["Sn", 0.2459, 0.9986, 0.7008], ["Si", 0.7543, 0.5088, 0.7786], ["O", 0.1281, 0.0965, 0.6116], ["O", 0.6307, 0.5392, 0.8358], ["O", 0.4868, 0.5444, 0.012], ["O", 0.7513, 0.4662, 0.6438], ["O", 0.2764, 0.222, 0.4138], ["Sn", 0.9857, 0.9792, 0.2795], ["O", 0.0443, 0.3199, 0.1534], ["Si", 0.8451, 0.9576, 0.8713], ["Si", 0.5564, 0.0193, 0.2765], ["O", 0.3204, 0.9548, 0.5431], ["Si", 0.9304, 0.2671, 0.2103], ["O", 0.4081, 0.745, 0.1629], ["Sn", 0.3458, 0.6086, 0.0726], ["O", 0.5712, 0.3321, 0.7033], ["O", 0.1029, 0.4621, 0.9873], ["O", 0.5689, 0.879, 0.2736], ["O", 0.0199, 0.2516, 0.9501], ["Sn", 0.2127, 0.5499, 0.3031], ["O", 0.7992, 0.2227, 0.895], ["O", 0.7592, 0.9416, 0.9793], ["Sn", 0.7613, 0.0833, 0.4663], ["O", 0.0418, 0.5599, 0.2952], ["O", 0.1906, 0.3375, 0.5886], ["O", 0.5013, 0.9157, 0.9669], ["O", 0.2249, 0.2779, 0.041], ["O", 0.0502, 0.6241, 0.7975], ["O", 0.1402, 0.8759, 0.7347], ["O", 0.5905, 0.331, 0.9648], ["Si", 0.0379, 0.0944, 0.5042], ["O", 0.4401, 0.0478, 0.3439], ["O", 0.2357, 0.6179, 0.7034], ["Sn", 0.189, 0.5241, 0.8528], ["O", 0.5784, 0.4479, 0.4272], ["O", 0.7337, 0.4822, 0.0928], ["O", 0.0532, 0.2241, 0.4598], ["Sn", 0.1229, 0.2484, 0.7113], ["O", 0.9635, 0.2318, 0.7418], ["O", 0.452, 0.7409, 0.833], ["Sn", 0.921, 0.6844, 0.8876], ["O", 0.1229, 0.9066, 0.1912]]}, "structure_after_r2scan": {"lattice_angstrom": [[12.078, -0.003, -0.027], [-0.003, 11.653, 0.039], [-0.027, 0.039, 11.775]], "sites_fractional": [["Si", 0.4731, 0.876, 0.8377], ["O", 0.5408, 0.0508, 0.1444], ["O", 0.8292, 0.4602, 0.8813], ["Sn", 0.299, 0.2148, 0.9102], ["Sn", 0.3835, 0.1199, 0.4814], ["Sn", 0.7564, 0.3432, 0.0007], ["Sn", 0.2767, 0.8564, 0.2148], ["O", 0.3676, 0.9474, 0.7971], ["O", 0.7812, 0.727, 0.2317], ["O", 0.917, 0.3627, 0.31], ["O", 0.2495, 0.6523, 0.9517], ["O", 0.1995, 0.6973, 0.2012], ["Sn", 0.5132, 0.4119, 0.8502], ["O", 0.7665, 0.9996, 0.7653], ["Sn", 0.8636, 0.593, 0.5822], ["O", 0.3804, 0.5053, 0.8212], ["O", 0.5705, 0.111, 0.7348], ["O", 0.9704, 0.7185, 0.5841], ["O", 0.751, 0.2464, 0.5055], ["O", 0.6108, 0.7419, 0.1086], ["Sn", 0.4801, 0.5822, 0.453], ["O", 0.3608, 0.1377, 0.651], ["O", 0.1337, 0.4052, 0.3785], ["O", 0.9946, 0.6681, 0.0402], ["O", 0.7576, 0.6765, 0.4854], ["O", 0.4162, 0.1275, 0.9798], ["Sn", 0.6484, 0.594, 0.0201], ["O", 0.5782, 0.891, 0.7534], ["Si", 0.6468, 0.0002, 0.7049], ["O", 0.5047, 0.2257, 0.5458], ["Sn", 0.3998, 0.642, 0.7099], ["O", 0.8303, 0.2628, 0.1255], ["O", 0.6574, 0.0858, 0.334], ["O", 0.9125, 0.8424, 0.8482], ["Sn", 0.0332, 0.7405, 0.1799], ["Sn", 0.7726, 0.8259, 0.0942], ["O", 0.9447, 0.1365, 0.2622], ["Si", 0.9995, 0.4551, 0.3631], ["Si", 0.3103, 0.8216, 0.495], ["O", 0.3367, 0.9701, 0.1137], ["O", 0.1981, 0.1238, 0.8129], ["O", 0.8327, 0.9468, 0.369], ["O", 0.3088, 0.4878, 0.1718], ["Si", 0.1684, 0.2937, 0.4612], ["O", 0.9234, 0.8848, 0.1423], ["O", 0.1908, 0.7677, 0.5169], ["Sn", 0.6365, 0.3518, 0.5473], ["Si", 0.5332, 0.7576, 0.2236], ["O", 0.5414, 0.66, 0.3183], ["O", 0.9907, 0.7869, 0.3375], ["O", 0.8231, 0.6332, 0.75], ["Si", 0.9279, 0.1956, 0.8656], ["Si", 0.448, 0.0155, 0.0502], ["O", 0.9539, 0.4938, 0.4842], ["Si", 0.1001, 0.3273, 0.0309], ["O", 0.9094, 0.0741, 0.5413], ["O", 0.7733, 0.6992, 0.9745], ["Si", 0.4844, 0.2087, 0.6917], ["O", 0.6644, 0.993, 0.5688], ["O", 0.417, 0.2699, 0.8036], ["O", 0.2025, 0.354, 0.8183], ["O", 0.502, 0.5514, 0.6173], ["Sn", 0.8315, 0.778, 0.3802], ["Sn", 0.113, 0.7304, 0.6619], ["O", 0.9382, 0.0579, 0.8837], ["O", 0.3415, 0.8276, 0.3626], ["O", 0.322, 0.5539, 0.4194], ["O", 0.406, 0.7431, 0.5586], ["O", 0.0809, 0.0025, 0.4141], ["Sn", 0.2469, 0.9986, 0.7002], ["Si", 0.7558, 0.5135, 0.7806], ["O", 0.1245, 0.0951, 0.6133], ["O", 0.6342, 0.5417, 0.8368], ["O", 0.4941, 0.5405, 0.0152], ["O", 0.7542, 0.4662, 0.6467], ["O", 0.2734, 0.2247, 0.4142], ["Sn", 0.9857, 0.9739, 0.2802], ["O", 0.0482, 0.3135, 0.1565], ["Si", 0.8441, 0.9593, 0.871], ["Si", 0.5543, 0.0222, 0.2786], ["O", 0.3151, 0.9573, 0.5405], ["Si", 0.933, 0.265, 0.2105], ["O", 0.4088, 0.7468, 0.1598], ["Sn", 0.3548, 0.6087, 0.0659], ["O", 0.572, 0.3321, 0.704], ["O", 0.109, 0.4603, 0.9921], ["O", 0.5667, 0.8799, 0.2769], ["O", 0.0187, 0.2536, 0.9496], ["Sn", 0.2174, 0.545, 0.2945], ["O", 0.8019, 0.2298, 0.8877], ["O", 0.7601, 0.9469, 0.9807], ["Sn", 0.7616, 0.082, 0.4659], ["O", 0.0461, 0.5617, 0.2814], ["O", 0.1851, 0.3413, 0.588], ["O", 0.4989, 0.9162, 0.9678], ["O", 0.222, 0.2676, 0.0422], ["O", 0.0496, 0.6212, 0.7991], ["O", 0.1471, 0.8723, 0.7382], ["O", 0.597, 0.3289, 0.9629], ["Si", 0.0349, 0.093, 0.5051], ["O", 0.4398, 0.0518, 0.3447], ["O", 0.2346, 0.6148, 0.7054], ["Sn", 0.1883, 0.5256, 0.8564], ["O", 0.5821, 0.4512, 0.4282], ["O", 0.7329, 0.4799, 0.099], ["O", 0.0531, 0.224, 0.4575], ["Sn", 0.1236, 0.2475, 0.7117], ["O", 0.9663, 0.2405, 0.7393], ["O", 0.4504, 0.7382, 0.8358], ["Sn", 0.9219, 0.6811, 0.8911], ["O", 0.1206, 0.9027, 0.1943]]}, "run_times": ["r²SCAN and HSE06 on the channel's crystal in our DFT code (4 atoms): 11 s on 16 vCPUs (Intel Xeon).", "melt, quench and vibrations of the glass with PET-MAD, 6 runs (111 atoms): 2,092 to 2,720 s each on 4 vCPUs (AMD EPYC).", "r²SCAN relaxation of the glass in our DFT code, 6 runs (111 atoms): 182 to 500 s each on 16 vCPUs (AMD EPYC, Intel Xeon).", "levels of the glass in our DFT code, once with HSE06 and twice with dielectric-dependent PBE0, 6 runs (111 atoms): 338 to 710 s each on 16 vCPUs (AMD EPYC, Intel Xeon).", "melt and quench of the insulator on the channel with PET-MAD, 10 runs (297 atoms): 666 to 2,923 s each on 16 vCPUs (AMD EPYC, Intel Xeon).", "r²SCAN relaxation of the stack in our DFT code, 10 runs (387 atoms): 395 to 970 s each on 16 vCPUs (AMD EPYC, Intel Xeon)."]}